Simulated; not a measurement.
{"formula": "Sr2MgNi4Sn3", "space_group": "P-4m2", "property": "optical response and colour of a metal", "method": {"name": "r²SCAN", "program": "dft", "known_error": "In our tests on 21 metals, its reflectance near 633 nm missed the measured one by 4 percentage points in the median, but by 19 to 28 in copper, TiN and AuAl₂, and in an earlier test by 38 in VN."}, "notes": ["The spectrum is that of independent particles, without local fields or spin–orbit coupling. The free electrons' damping isn't calculated, but taken as 0.1 eV. The transitions between bands are smeared by 0.1 eV, and their lifetimes, which would smooth peaks and dips, are left out.", "A reflectance is a flat surface's at normal incidence, and the colour is that of its mirror reflection in daylight. They and ε are means over polarisations. The film is free-standing and has that mean ε, and the sunlight is AM1.5G. The sphere is far smaller than the wavelength, and a value for a range is a mean over photon energy.", "The lowest plasmon is taken as the first energy at which ε₁ rises through zero with an ε₂ under 2, or under 5 if that zero is sharp. The strongest peak of energy loss can lie far higher. Over 8 eV ε₁ often grazes zero, so the plasmon can be many eV wide, and another zero could have counted. Its energy hasn't been tested against measurement."], "structure": {"cell": {"a": 4.465, "c": 10.327}, "sites": [["Sr", "2g", 0, 0.5, 0.2593], ["Mg", "1a", 0, 0, 0], ["Ni", "1c", 0.5, 0.5, 0.5], ["Ni", "1d", 0, 0, 0.5], ["Ni", "2g", 0, 0.5, 0.8689], ["Sn", "1b", 0.5, 0.5, 0], ["Sn", "2g", 0, 0.5, 0.6199]], "relaxed_in": "r²SCAN", "starting_structure": "a calculated one from the Alexandria database"}, "values": {"unscreened_plasma_energy_of_free_electrons_eV": 4.05, "least_unscreened_plasma_energy_over_polarisations_eV": 3.38, "polarisation_of_plasmon_and_onset": "across c", "lowest_plasmon_eV": 12.51, "interband_onset_eV": null, "reflectance_percent": {"450 nm": 46, "550 nm": 54, "633 nm": 57, "650 nm": 59}, "permittivity_at_633_nm": {"ε1": -4.9, "ε2": 11}, "interband_ε2": {"0.5 eV": 72, "0.75 eV": 36, "1 eV": 25, "1.25 eV": 18, "1.5 eV": 18, "2 eV": 10, "3 eV": 7.0, "5 eV": 5.6}, "plasmonic_quality_−ε1/ε2_at_633_nm": 0.46, "colour_CIELAB": {"L*": 78, "a*": 2, "b*": 8, "C*": 9}, "sunlight_absorbed_by_an_opaque_piece_percent": 39, "daylight_through_a_10_nm_film_percent": 39, "width_of_hyperbolic_range_eV": 0.0, "absorption_of_a_small_sphere_in_water_um2_per_um3": {"400 to 700 nm": 29, "700 to 1350 nm": 6.5}, "mean_interband_ε2_from_800_to_2500_nm": 29}, "ground_state": {"method": "r²SCAN", "program": "dft", "energy_above_hull_meV_per_atom": 77, "magnetic_order": "none"}, "notes_on_the_results": {"notes": ["The free electrons' plasma energy is 4.05 eV (4.3 across c and 3.4 along c). The plasmon is given for light polarised across c, where the crystal conducts best. That polarisation's ε₁ first rises through zero at 4.33 eV, but with an ε₂ of 5.8 that is too damped to count as a plasmon. The lowest zero that is sharp, or has little loss, is the plasmon at 12.51 eV.", "For light polarised across c, the ε₂ of the transitions between bands is already over 1 at 0.3 eV, the lowest energy that is looked at, so no onset is given. A clear window, in which it stays under 1 just above the plasmon, is looked for only where the plasmon lies under 5 eV.", "At 633 nm, by axis, ε is −3.1 + 12i across c and −8.5 + 7.0i along c. Depending on the polarisation, it reflects 52% across c and 68% along c, a contrast of 17 points by the unrounded values.", "The absorption of a small sphere of it in water has no strong, clear peak between 0.5 and 5 eV, but rises to 73 μm² per μm³ by 5 eV. The sphere's plasmon needs ε₁ near −3.5 and a small ε₂.", "From 2.86 eV to 4.11 eV, ε₁ is negative for one polarisation and positive for another, and that is the widest of several such stretches. But to count as hyperbolic it has to be larger in size than ε₂ in both, and no such range is 0.05 eV wide. Within that stretch it comes nearest at 3.00 eV, where ε is −2.4 + 7.1i across c and 1.2 + 6.8i along c."]}, "run_times": {"this_property": ["r²SCAN single point with independent-particle optics (10 atoms, 294 k-points, 147-point k-mesh for the optics, 166 bands, k·p interpolation between the k-points): 2.4 min on 4 vCPUs (AMD EPYC)."]}}